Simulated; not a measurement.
{"material": "amorphous Ge₂₈As₁₅Se₅₇", "family": "infrared chalcogenide glasses", "design": {"base": "Se", "second": "As", "second_percent": 15, "third": "Ge", "third_percent": 28, "fourth": null, "fourth_percent": 0}, "nominal_atomic_percent": {"As": 15.0, "Ge": 28.0, "Se": 57.0}, "method": "A learned potential (a NEP) cooled 6 melts of about 100 atoms (starting temperature 1200 K) at 0.7 K/ps, under 0.3 GPa, and another, PET-MAD, annealed them. r²SCAN+rVV10 then relaxed each glass's atoms and volume at 0 K. The melts were cooled under a load, which was chosen to bring six trial glasses near their measured densities. So fast a quench leaves more disorder than a real glass has, and the composition may really crystallise or unmix. VASP then calculated the cells in r²SCAN+rVV10 at one k-point, without spin. A cell counts as relaxed if no force is over 0.15 eV/Å. A learned potential proposes how the ions follow a strain or a field, and directions in which it slides are pinned. That can leave one cell's modulus a fifth too high. The moduli are Voigt's averages, an upper bound. Neighbours are counted within 0.4 Å of the sum of their covalent radii but not across four-membered rings, and their means are over the atoms. The mean bond length averages each kind of bond's median. The formation energy is from the elements' crystals and molecules, whose runs had their own cutoff and k-meshes, with no correction. The electrons' responses are plain r²SCAN's. The spectrum is of independent electrons on a finer mesh, with the empty bands raised by HSE06's shift. Tauc's line is fitted where α is 100,000 to 400,000 per cm. The index is at 1550 nm, from that spectrum alone. The index leaves out the defects' absorption, below the Tauc gap or under 0.25 eV in r²SCAN. A nearly gapless cell's index can be a fifth from the others'.", "check_against_measurements": {"summary": "Against measurements on chalcogenide films and glasses, this method's mean error, and its root-mean-square error in a change, were: density 3% low and 4% (32 cases, and 1 with no value); Young's modulus 14% low and 20% (32 cases); index 7% high and 11% (18 cases); dielectric constant κ 4% high and 24% (8 cases, and 2 with no value); Tauc gap 22% low and 29% (27 cases). Over amorphous materials of all sorts, they were 1% high and 2% for 50 bond lengths, and 1% high and 13% for 53 coordination numbers. Between like materials the Tauc gap did no better than predicting no change. There were too few cases to judge dielectric constant κ. No formation energy or thermal conductivity was compared.", "properties": {"density": {"bar": "met", "least_change_taken_as_resolved": "10%"}, "Young's modulus": {"bar": "missed, with an error in a change of 20%, against a bar of 13% and 44% for predicting no change", "least_change_taken_as_resolved": "22%"}, "refractive index": {"bar": "missed, with an error in a change of 11%, against a bar of 3.5% and 22% for predicting no change", "least_change_taken_as_resolved": "13%"}, "mean bond length": {"bar": "missed, with an error in a change of 2.7% among films, against a bar of 2% and 22% for predicting no change", "least_change_taken_as_resolved": "4%"}, "mean coordination number": {"bar": "missed, with an error in a change of 13% (15% among films), against a bar of 10% and 69% for predicting no change", "least_change_taken_as_resolved": "17%"}}, "failed": {"Tauc gap, between like materials": "an error in a change of 29%, against a bar of 9% and 24% for predicting no change"}}, "remarks": ["Tauc's line is fitted to the cells' mean r²SCAN spectrum of independent electrons, raised by that much, where α is 100,000 to 400,000 cm⁻¹."], "density_g_per_cm3": {"mean": 4.328, "standard_error": 0.025, "cells": 6}, "youngs_modulus_gpa": {"mean": 19.548, "standard_error": 0.473, "cells": 6}, "refractive_index": {"mean": 2.756, "standard_error": 0.028, "cells": 4}, "static_dielectric_constant": {"mean": 10.3, "standard_error": 0.21, "cells": 4}, "tauc_gap_ev": {"mean": 1.421, "standard_error": 0.055, "cells": 4}, "mean_coordination": {"mean": 2.707, "standard_error": 0.01, "cells": 6}, "mean_bond_length_angstrom": {"mean": 2.408, "standard_error": 0.002, "cells": 6}, "formation_energy_ev_per_atom": {"mean": -0.139, "standard_error": 0.005, "cells": 6}, "reuss_lower_bound_on_youngs_modulus_gpa": 17.417, "neighbours": {"As": {"As": {"number": 0.667, "median_distance_angstrom": 2.51}, "Ge": {"number": 0.644, "median_distance_angstrom": 2.488}, "Se": {"number": 1.689, "median_distance_angstrom": 2.421}}, "Ge": {"As": {"number": 0.345, "median_distance_angstrom": 2.488}, "Ge": {"number": 0.143, "median_distance_angstrom": 2.551}, "Se": {"number": 3.333, "median_distance_angstrom": 2.387}}, "Se": {"As": {"number": 0.444, "median_distance_angstrom": 2.421}, "Ge": {"number": 1.637, "median_distance_angstrom": 2.387}}}, "spectrum": {"note": "Near and below the gap it includes the defect states that so fast a quench leaves.", "photon_energy_ev": [0.4, 0.9, 1.4, 1.9, 2.4, 2.9, 3.4, 3.9, 4.4], "epsilon_2": [0.0, 0.072, 0.624, 1.806, 3.4, 5.329, 6.573, 7.395, 8.222]}, "notes_on_the_results": {"remarks": ["HSE06's highest filled and lowest empty levels at Γ, which may be a defect's, lie 0.88, 1.28, 1.30, 1.27 eV apart in the cells. It puts the six levels on each side of the gap 0.48 eV further apart, on average, than r²SCAN does.", "The cells' own indices are 2.837, 2.721, 2.726, 2.736, and those cells' mean density is 4.318 g/cm³."]}, "run_times": ["melt and quench on a learned NEP in LAMMPS, and an anneal on PET-MAD-S 1.6, 6 runs (96 to 104 atoms): 1,084 to 1,409 s each on 4 vCPUs (AMD EPYC).", "r²SCAN+rVV10 relaxation in VASP, 6 runs (96 to 104 atoms): 362 to 4,520 s each on 16 vCPUs (AMD EPYC).", "r²SCAN response to a field in VASP, 4 runs (96 to 104 atoms): 1,426 to 3,274 s each on 16 vCPUs (AMD EPYC, Intel Xeon).", "r²SCAN+rVV10 force constants in VASP, 4 runs (96 to 104 atoms): 487 to 794 s each on 16 vCPUs (AMD EPYC, Intel Xeon).", "r²SCAN+rVV10 elastic constants in VASP, 6 runs (96 to 104 atoms): 646 to 1,366 s each on 16 vCPUs (AMD EPYC).", "HSE06 levels in VASP, 4 runs (96 to 104 atoms): 152 to 299 s each on 16 vCPUs (AMD EPYC, Intel Xeon).", "r²SCAN optical spectrum in VASP, 4 runs (96 to 104 atoms): 411 to 977 s each on 16 vCPUs (AMD EPYC, Intel Xeon)."]}